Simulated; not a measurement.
{"series": "decomposition of an adsorbed fragment, as the site changes (reaction: SiCl₂* → SiCl* + Cl*; crystal: Si; face: (001)-2×1; cover of the other sites: none)", "what_changes": "the site", "about": "These values are gathered from the members' own records, and the series may have further members that aren't given here. A pair of members is compared in the methods that have both. The methods disagree on it if two put it in opposite orders, each by more than any stated margin, and it's otherwise too close to tell if one is within that margin. Signs are counted likewise. A percentage is null where the mean size is within the margin. Agreement between methods doesn't show that they're right.", "quantities": [{"quantity": "the barrier from the lowest earlier minimum on the surface to the saddle, in eV", "methods_and_checks": ["Plane-wave PAW DFT on slabs in the DFT code, with no zero-point terms. A learned potential proposed the structures, r²SCAN+rVV10 converged them, and any other method is a single point on those. This sort of step missed our check against measurements. Against a barrier that we estimated from the measured lifetime of SiH₃ on Si(001) and an assumed prefactor, with zero-point terms added and the lowest of our mechanisms, r²SCAN+rVV10 was 0.34 eV too low (36% of its size). On the same structures the error was 0.34 eV (37%) in HSE06-D3(BJ), 0.53 eV (56%) in rev-vdW-DF2, 0.40 eV (43%) in RPBE. RPBE has no dispersion term, so can put a state that dispersion binds, as it does a large adsorbed molecule, far too high. The methods' agreement is therefore also counted without it."], "members": [{"member": "bridging neighbouring atoms of two dimers in one row (Si and Si)", "note": "Its own record lists a doubt.", "r²SCAN+rVV10": 0.57, "HSE06-D3(BJ)": 0.58, "rev-vdW-DF2": 0.27, "RPBE": 0.29}, {"member": "bridging the two atoms of one dimer (Si and Si)", "note": "Its own record lists a doubt.", "r²SCAN+rVV10": 0.67, "HSE06-D3(BJ)": 0.74, "rev-vdW-DF2": 0.53, "RPBE": 0.62}], "agreement": {"margin": 0.03, "all methods but RPBE": {"on_each_member's_sign": {"agree": 2, "disagree": 0}, "on_each_pair's_order": {"agree": 1, "disagree": 0}}, "all methods": {"on_each_member's_sign": {"agree": 2, "disagree": 0}, "on_each_pair's_order": {"agree": 1, "disagree": 0}}, "HSE06-D3(BJ) against r²SCAN+rVV10": {"on_each_member's_sign": {"agree": 2, "disagree": 0}, "on_each_pair's_order": {"agree": 1, "disagree": 0}, "mean_difference": 0.04, "mean_absolute_difference_as_percent_of_the_mean_size": 6.5, "mean_absolute_difference_in_changes_between_members_as_percent_of_their_mean_size": 60.0}, "rev-vdW-DF2 against r²SCAN+rVV10": {"on_each_member's_sign": {"agree": 2, "disagree": 0}, "on_each_pair's_order": {"agree": 1, "disagree": 0}, "mean_difference": -0.22, "mean_absolute_difference_as_percent_of_the_mean_size": 35.5, "mean_absolute_difference_in_changes_between_members_as_percent_of_their_mean_size": 160.0}, "RPBE against r²SCAN+rVV10": {"on_each_member's_sign": {"agree": 2, "disagree": 0}, "on_each_pair's_order": {"agree": 1, "disagree": 0}, "mean_difference": -0.165, "mean_absolute_difference_as_percent_of_the_mean_size": 26.6, "mean_absolute_difference_in_changes_between_members_as_percent_of_their_mean_size": 230.0}}}, {"quantity": "the largest rise on the whole way from the reactants to the products, any desorption included, in eV", "methods_and_checks": ["Plane-wave PAW DFT on slabs in the DFT code, with no zero-point terms. A learned potential proposed the structures, r²SCAN+rVV10 converged them, and any other method is a single point on those. This sort of step missed our check against measurements. Against a barrier that we estimated from the measured lifetime of SiH₃ on Si(001) and an assumed prefactor, with zero-point terms added and the lowest of our mechanisms, r²SCAN+rVV10 was 0.34 eV too low (36% of its size). On the same structures the error was 0.34 eV (37%) in HSE06-D3(BJ), 0.53 eV (56%) in rev-vdW-DF2, 0.40 eV (43%) in RPBE. RPBE has no dispersion term, so can put a state that dispersion binds, as it does a large adsorbed molecule, far too high. The methods' agreement is therefore also counted without it."], "members": [{"member": "bridging neighbouring atoms of two dimers in one row (Si and Si)", "note": "Its own record lists a doubt.", "r²SCAN+rVV10": 0.57, "HSE06-D3(BJ)": 0.58, "rev-vdW-DF2": 0.27, "RPBE": 0.29}, {"member": "bridging the two atoms of one dimer (Si and Si)", "note": "Its own record lists a doubt.", "r²SCAN+rVV10": 0.67, "HSE06-D3(BJ)": 0.74, "rev-vdW-DF2": 0.53, "RPBE": 0.62}], "agreement": {"margin": 0.03, "all methods but RPBE": {"on_each_member's_sign": {"agree": 2, "disagree": 0}, "on_each_pair's_order": {"agree": 1, "disagree": 0}}, "all methods": {"on_each_member's_sign": {"agree": 2, "disagree": 0}, "on_each_pair's_order": {"agree": 1, "disagree": 0}}, "HSE06-D3(BJ) against r²SCAN+rVV10": {"on_each_member's_sign": {"agree": 2, "disagree": 0}, "on_each_pair's_order": {"agree": 1, "disagree": 0}, "mean_difference": 0.04, "mean_absolute_difference_as_percent_of_the_mean_size": 6.5, "mean_absolute_difference_in_changes_between_members_as_percent_of_their_mean_size": 60.0}, "rev-vdW-DF2 against r²SCAN+rVV10": {"on_each_member's_sign": {"agree": 2, "disagree": 0}, "on_each_pair's_order": {"agree": 1, "disagree": 0}, "mean_difference": -0.22, "mean_absolute_difference_as_percent_of_the_mean_size": 35.5, "mean_absolute_difference_in_changes_between_members_as_percent_of_their_mean_size": 160.0}, "RPBE against r²SCAN+rVV10": {"on_each_member's_sign": {"agree": 2, "disagree": 0}, "on_each_pair's_order": {"agree": 1, "disagree": 0}, "mean_difference": -0.165, "mean_absolute_difference_as_percent_of_the_mean_size": 26.6, "mean_absolute_difference_in_changes_between_members_as_percent_of_their_mean_size": 230.0}}}, {"quantity": "the reaction energy, in eV", "methods_and_checks": ["Plane-wave PAW DFT on slabs in the DFT code, with no zero-point terms. A learned potential proposed the structures, r²SCAN+rVV10 converged them, and any other method is a single point on those. This sort of step missed our check against measurements. Against a barrier that we estimated from the measured lifetime of SiH₃ on Si(001) and an assumed prefactor, with zero-point terms added and the lowest of our mechanisms, r²SCAN+rVV10 was 0.34 eV too low (36% of its size). On the same structures the error was 0.34 eV (37%) in HSE06-D3(BJ), 0.53 eV (56%) in rev-vdW-DF2, 0.40 eV (43%) in RPBE. RPBE has no dispersion term, so can put a state that dispersion binds, as it does a large adsorbed molecule, far too high. The methods' agreement is therefore also counted without it."], "members": [{"member": "bridging neighbouring atoms of two dimers in one row (Si and Si)", "note": "Its own record lists a doubt.", "r²SCAN+rVV10": -0.25, "HSE06-D3(BJ)": -0.26, "rev-vdW-DF2": -0.46, "RPBE": -0.32}, {"member": "bridging the two atoms of one dimer (Si and Si)", "note": "Its own record lists a doubt.", "r²SCAN+rVV10": -0.04, "HSE06-D3(BJ)": 0.01, "rev-vdW-DF2": -0.02, "RPBE": 0.08}], "agreement": {"margin": 0.03, "all methods but RPBE": {"on_each_member's_sign": {"agree": 1, "disagree": 0, "too_close_to_tell": 1}, "on_each_pair's_order": {"agree": 1, "disagree": 0}}, "all methods": {"on_each_member's_sign": {"agree": 1, "disagree": 1}, "on_each_pair's_order": {"agree": 1, "disagree": 0}}, "HSE06-D3(BJ) against r²SCAN+rVV10": {"on_each_member's_sign": {"agree": 1, "disagree": 0, "too_close_to_tell": 1}, "on_each_pair's_order": {"agree": 1, "disagree": 0}, "mean_difference": 0.02, "mean_absolute_difference_as_percent_of_the_mean_size": 20.7, "mean_absolute_difference_in_changes_between_members_as_percent_of_their_mean_size": 28.6}, "rev-vdW-DF2 against r²SCAN+rVV10": {"on_each_member's_sign": {"agree": 1, "disagree": 0, "too_close_to_tell": 1}, "on_each_pair's_order": {"agree": 1, "disagree": 0}, "mean_difference": -0.095, "mean_absolute_difference_as_percent_of_the_mean_size": 79.3, "mean_absolute_difference_in_changes_between_members_as_percent_of_their_mean_size": 109.5}, "RPBE against r²SCAN+rVV10": {"on_each_member's_sign": {"agree": 1, "disagree": 1}, "on_each_pair's_order": {"agree": 1, "disagree": 0}, "mean_difference": 0.025, "mean_absolute_difference_as_percent_of_the_mean_size": 65.5, "mean_absolute_difference_in_changes_between_members_as_percent_of_their_mean_size": 90.5}}}]}